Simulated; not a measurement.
{"material": "Au(111) on Pd-ended PdCoO₂(0001) (delafossite structure)", "family": "metal films on metallic oxides", "design": {"metal": "Au(111)", "substrate": "PdCoO2(0001):Pd"}, "interface": "Au(111) on Pd-ended PdCoO₂(0001) (delafossite structure)", "metal_structure": "fcc", "model": "A clean film on a clean face, at 0 K. It is strained to a common cell with at least six of its atoms to a layer, and never to a smaller one or a multiple of that, even where the two lattices match, so it usually meets the face at many different sites. The work of adhesion is the work to part them, or twice the metal's surface energy if that is less. The contact angle follows from it by the Young–Dupré equation.", "method": "r²SCAN+rVV10 with PAW at 450 eV, in the DFT code. The learned potential PET-MAD searched for the face's reconstruction and the film's placing, and DFT relaxed the lowest that it found, with the ceramic's lower half held and the film's outer layers rigid. There is no dipole correction. Each material's crystal and surface energy, and an insulator's band edges, were calculated once beforehand, and aren't among this design's timed runs.", "check_against_measurements": {"summary": "No measurement of wetting was found for these crystals, so the values are unchecked. On insulating oxides and halides, the same method's changes were 0.73 J/m² off, against 0.84 for predicting none.", "properties": {}}, "warnings": ["This face's ending names its highest atoms, or an ionic crystal's highest cation, which needn't make up its whole outer plane."], "caution": "Some of these results are doubtful; see the notes after them.", "work_of_adhesion_J_per_m2": 2.45, "work_to_part_J_per_m2": 3.35, "work_to_part_before_sides_relax_J_per_m2": 3.38, "work_to_part_by_PET_MAD_J_per_m2": 2.59, "given_back_as_sides_relax_J_per_m2": {"film": 0.02, "ceramic": 0.01}, "contact_angle_degrees": 0, "metal_surface_energy_J_per_m2": 1.22, "ceramic_surface_energy_mean_of_both_faces_J_per_m2": 2.5, "first_layer_above_highest_ceramic_atom_angstrom": 2.4, "first_layer_to_nearest_ceramic_atom": {"Au–Pd": {"least_angstrom": 2.6, "mean_angstrom": 2.67, "film_atoms": 7, "film_atoms_near_the_least": 7, "near_means_within_angstrom": 0.35}, "Au–O": {"least_angstrom": 4.62, "mean_angstrom": 4.63, "film_atoms": 7, "film_atoms_near_the_least": 7, "near_means_within_angstrom": 0.35}, "Au–Co": {"least_angstrom": 5.43, "mean_angstrom": 5.56, "film_atoms": 7, "film_atoms_near_the_least": 7, "near_means_within_angstrom": 0.35}}, "in_the_top_angstrom_of_a_cell_of_the_bare_face": "1 Pd", "area_angstrom2": 48.0, "film_principal_strains": [-0.0295, -0.0295], "angle_as_laid_between_film_shortest_in_plane_bond_and_face_shortest_repeat_degrees": 21.8, "k_mesh": [4, 4, 1], "crystals": ["PdCoO₂ is indexed in R-3m, with a = 2.814 Å, c = 17.721 Å, as DFT relaxed it. It started from the Materials Project's entry mp-18919, which PET-MAD relaxed first."], "structure_relaxed_by_PET_MAD": {"cell_angstrom": [[-7.034, 2.437, 0.0], [-5.627, -4.873, 0.0], [0.0, 0.0, 30.75]], "elements": ["Pd", "Pd", "Pd", "Pd", "Pd", "Pd", "Pd", "O", "O", "O", "O", "O", "O", "O", "Co", "Co", "Co", "Co", "Co", "Co", "Co", "O", "O", "O", "O", "O", "O", "O", "Pd", "Pd", "Pd", "Pd", "Pd", "Pd", "Pd", "O", "O", "O", "O", "O", "O", "O", "Co", "Co", "Co", "Co", "Co", "Co", "Co", "O", "O", "O", "O", "O", "O", "O", "Au", "Au", "Au", "Au", "Au", "Au", "Au", "Au", "Au", "Au", "Au", "Au", "Au", "Au", "Au", "Au", "Au", "Au", "Au", "Au", "Au", "Au", "Au", "Au", "Au", "Au", "Au", "Au"], "positions_angstrom": [[-8.442, -3.246, 15.327], [-7.033, -0.822, 15.329], [-5.634, -3.256, 15.33], [-4.236, -0.82, 15.355], [-9.836, -0.811, 15.355], [-1.423, -0.805, 15.35], [-5.632, 1.627, 15.374], [-8.448, -3.24, 13.265], [-7.029, -0.811, 13.266], [-5.634, -3.255, 13.266], [-4.224, -0.813, 13.274], [-9.846, -0.805, 13.274], [-1.416, -0.809, 13.272], [-5.632, 1.629, 13.276], [-9.854, -2.432, 12.321], [-8.444, 0.003, 12.322], [-7.038, -2.435, 12.318], [-5.63, 0.003, 12.321], [-4.225, -2.436, 12.323], [-2.82, 0.002, 12.322], [-7.04, 2.436, 12.32], [-4.223, 0.817, 11.358], [-8.444, -1.621, 11.357], [-7.04, -4.06, 11.357], [-5.629, -1.623, 11.357], [-11.26, -1.622, 11.358], [-2.817, -1.623, 11.359], [-7.036, 0.812, 11.357], [-4.22, 0.812, 9.357], [-8.441, -1.624, 9.357], [-7.034, -4.061, 9.357], [-5.627, -1.624, 9.357], [-11.255, -1.624, 9.357], [-2.814, -1.624, 9.357], [-7.034, 0.812, 9.357], [-4.215, 0.807, 7.378], [-8.435, -1.63, 7.378], [-7.028, -4.067, 7.378], [-5.622, -1.63, 7.378], [-11.249, -1.63, 7.378], [-2.808, -1.63, 7.378], [-7.028, 0.807, 7.378], [-8.434, -3.255, 6.389], [-7.027, -0.819, 6.389], [-5.62, -3.255, 6.389], [-4.214, -0.819, 6.389], [-9.841, -0.819, 6.389], [-1.4, -0.819, 6.389], [-5.62, 1.618, 6.389], [-9.841, -2.443, 5.5], [-8.434, -0.006, 5.5], [-7.027, -2.443, 5.5], [-5.62, -0.006, 5.5], [-4.213, -2.443, 5.5], [-2.807, -0.006, 5.5], [-7.027, 2.43, 5.5], [-7.727, -0.875, 17.862], [-10.322, -1.925, 17.764], [-12.914, -2.942, 17.758], [-15.536, -4.002, 17.701], [-12.535, -0.143, 17.864], [-8.092, -3.663, 17.889], [-10.73, -4.694, 17.746], [-6.087, -1.094, 20.364], [-8.714, -2.139, 20.375], [-11.32, -3.188, 20.299], [-13.936, -4.23, 20.331], [-10.912, -0.401, 20.334], [-13.528, -1.455, 20.374], [-9.111, -4.935, 20.339], [-4.486, -1.334, 22.883], [-7.098, -2.378, 22.883], [-9.711, -3.422, 22.883], [-12.324, -4.467, 22.883], [-9.309, -0.638, 22.883], [-11.922, -1.682, 22.883], [-14.535, -2.726, 22.883], [-7.702, -0.87, 25.25], [-10.314, -1.914, 25.25], [-12.927, -2.958, 25.25], [-15.54, -4.003, 25.25], [-12.525, -0.173, 25.25], [-8.103, -3.654, 25.25], [-10.716, -4.699, 25.25]]}, "structure_relaxed_by_DFT": {"cell_angstrom": [[-7.034, 2.437, 0.0], [-5.627, -4.873, 0.0], [0.0, 0.0, 30.75]], "elements": ["Pd", "Pd", "Pd", "Pd", "Pd", "Pd", "Pd", "O", "O", "O", "O", "O", "O", "O", "Co", "Co", "Co", "Co", "Co", "Co", "Co", "O", "O", "O", "O", "O", "O", "O", "Pd", "Pd", "Pd", "Pd", "Pd", "Pd", "Pd", "O", "O", "O", "O", "O", "O", "O", "Co", "Co", "Co", "Co", "Co", "Co", "Co", "O", "O", "O", "O", "O", "O", "O", "Au", "Au", "Au", "Au", "Au", "Au", "Au", "Au", "Au", "Au", "Au", "Au", "Au", "Au", "Au", "Au", "Au", "Au", "Au", "Au", "Au", "Au", "Au", "Au", "Au", "Au", "Au", "Au"], "positions_angstrom": [[-8.446, -3.23, 15.325], [-7.019, -0.813, 15.332], [-5.64, -3.262, 15.331], [-4.23, -0.817, 15.345], [-9.835, -0.796, 15.346], [-1.43, -0.804, 15.339], [-5.632, 1.636, 15.373], [-8.448, -3.238, 13.264], [-7.029, -0.808, 13.266], [-5.633, -3.252, 13.266], [-4.223, -0.81, 13.273], [-9.847, -0.803, 13.274], [-1.414, -0.808, 13.27], [-5.631, 1.631, 13.281], [-9.853, -2.431, 12.317], [-8.443, 0.005, 12.317], [-7.037, -2.432, 12.314], [-5.629, 0.006, 12.316], [-4.223, -2.433, 12.318], [-2.818, 0.005, 12.316], [-7.037, 2.439, 12.316], [-4.224, 0.819, 11.353], [-8.444, -1.619, 11.352], [-7.038, -4.059, 11.351], [-5.628, -1.62, 11.352], [-11.259, -1.62, 11.353], [-2.817, -1.62, 11.354], [-7.036, 0.815, 11.352], [-4.22, 0.812, 9.357], [-8.441, -1.624, 9.357], [-7.034, -4.061, 9.357], [-5.627, -1.624, 9.357], [-11.255, -1.624, 9.357], [-2.814, -1.624, 9.357], [-7.034, 0.812, 9.357], [-4.215, 0.807, 7.378], [-8.435, -1.63, 7.378], [-7.028, -4.067, 7.378], [-5.622, -1.63, 7.378], [-11.249, -1.63, 7.378], [-2.808, -1.63, 7.378], [-7.028, 0.807, 7.378], [-8.434, -3.255, 6.389], [-7.027, -0.819, 6.389], [-5.62, -3.255, 6.389], [-4.214, -0.819, 6.389], [-9.841, -0.819, 6.389], [-1.4, -0.819, 6.389], [-5.62, 1.618, 6.389], [-9.841, -2.443, 5.5], [-8.434, -0.006, 5.5], [-7.027, -2.443, 5.5], [-5.62, -0.006, 5.5], [-4.213, -2.443, 5.5], [-2.807, -0.006, 5.5], [-7.027, 2.43, 5.5], [-7.729, -0.861, 17.847], [-10.316, -1.916, 17.741], [-12.905, -2.927, 17.728], [-15.53, -3.989, 17.657], [-12.524, -0.122, 17.845], [-8.082, -3.655, 17.869], [-10.724, -4.679, 17.722], [-6.091, -1.086, 20.294], [-8.718, -2.129, 20.303], [-11.324, -3.18, 20.227], [-13.942, -4.218, 20.255], [-10.915, -0.393, 20.259], [-13.533, -1.447, 20.301], [-9.116, -4.928, 20.262], [-4.484, -1.349, 22.734], [-7.097, -2.393, 22.734], [-9.709, -3.437, 22.734], [-12.322, -4.482, 22.734], [-9.307, -0.652, 22.734], [-11.92, -1.697, 22.734], [-14.533, -2.741, 22.734], [-7.7, -0.884, 25.101], [-10.312, -1.929, 25.101], [-12.925, -2.973, 25.101], [-15.538, -4.017, 25.101], [-12.523, -0.188, 25.101], [-8.102, -3.669, 25.101], [-10.714, -4.714, 25.101]]}, "work_of_adhesion_is_capped": "The calculated work to part is larger than the metal's own work of cohesion, so the work of adhesion is the latter. The work to part is the interface's, and a margin of under about 0.1 J/m² doesn't settle which would break first.", "notes_on_the_results": {"known_limit": "The work to part is the strained film's, while the metal's surface energy is the unstrained one. The contact angle, the cap on the work of adhesion and any interface energy therefore mix the two, and may be biased where the strain changes the film's area by over 5%, as it does in this cell. The size of that bias wasn't calculated. There is no Hubbard U, and no spin unless the metal is a magnet, so the oxide's metal ions at the cut face may be poorly described. "}, "run_times": ["search of a film's placings with PET-MAD (84 atoms): 28 s on 16 vCPUs (Intel Xeon).", "r²SCAN+rVV10 relaxation of a slab, 5 runs (28 to 84 atoms): 35 to 193 s each on 16 vCPUs (AMD EPYC, Intel Xeon)."]}